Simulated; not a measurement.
{"formula": "Ti3O4", "space_group": "Fmm2", "property": "orbital make-up of the electronic states", "method": {"name": "r²SCAN+U (U = 1.4 eV on Ti), with Löwdin's projections of the states", "program": "our DFT code", "known_error": "In our tests on eleven compounds of Cr to Ni, VASP's U, which acts on other orbitals than our DFT code's, gave the d states 1 to 9 points more of the valence edge, in one made the lowest empty state another band's, and moved the d states' centre up by up to 0.4 eV and the anion's p down by up to 0.6 in the five where those were compared, while another choice of orbitals often changes a share by 10 to 60% of itself."}, "notes": ["Our DFT code projects the states on free atoms' orbitals, made orthogonal by Löwdin's method, and our own script averages over energy, so counts and shares are approximate.", "A shell's centre is the mean energy of the middle 80% of its filled states, over all its element's atoms, and its marks are the means around their 10% and 90% points. Its count includes its share of the bonds, so a formally empty shell has one too.", "What a shell has below the lowest energy that is counted, as in the 2s bands of N, O and F, is left out, so its count can be short.", "Energies are from the valence-band top, and states are counted down to −12 eV. A shell may have gaps between its marks, so its centre is a mean and needn't be a level. Weight in a distant band can pull a mark far out, and the centre too.", "The U lowers the filled states of the shell that it acts on and raises the empty ones, so these figures depend on its size.", "The shares of the highest filled and the lowest empty state are means over any states that are degenerate with them. Those within 0.3 eV can differ, since a flatter band nearby can outweigh that state.", "The rest of the states lies in shells that aren't named, such as most elements' outer s, or in no orbital, as between the atoms. Most metals' empty p shells aren't projected on, so their neighbours' counts and shares take in part of that weight.", "The remaining notes are on the crystal's structure and ground state.", "r²SCAN+U can choose the wrong magnetic order, or give one to a crystal that really has none.", "A U can give moments to a compound with one d electron that really has none, as it does the metal SrVO₃, and VO₂, whose ions really pair."], "caution": "The crystal's structure or ground state is in some doubt; see the notes after the results.", "structure": {"cell": {"a": 6.15, "b": 8.242, "c": 5.792}, "sites": [["Ti", "4a", 0, 0, 0], ["Ti", "8b", 0.25, 0.25, 0.237], ["O", "8c", 0, 0.2489, 0.4883], ["O", "8d", 0.2483, 0, 0.7446]], "relaxed_in": "r²SCAN+U (U = 1.4 eV on Ti)", "starting_structure": "a calculated one from the Materials Project"}, "values": {"filled_shells": {"Ti 3d": {"electrons_per_atom": 2.3, "centre_eV": -3.45, "lower_mark_eV": -7.1, "upper_mark_eV": -0.4}, "O 2p": {"electrons_per_atom": 5.0, "centre_eV": -5.83, "lower_mark_eV": -7.4, "upper_mark_eV": -4.0}}, "shares_within_0.3_eV_of_the_valence_band_top_percent": {"Ti 3d": 88, "O 2p": 11, "the rest": 1}, "shares_within_0.3_eV_of_the_conduction_band_bottom_percent": {"Ti 3d": 91, "O 2p": 8, "the rest": 1}, "shares_of_the_highest_filled_state_percent": {"Ti 3d": 89, "O 2p": 11, "the rest": 1}, "shares_of_the_lowest_empty_state_percent": {"Ti 3d": 93, "O 2p": 6, "the rest": 1}}, "ground_state": {"method": "r²SCAN+U", "program": "our DFT code", "energy_above_hull_meV_per_atom": 65, "magnetic_order": "antiferromagnetic"}, "notes_on_the_results": {"notes": ["The remaining notes are on the crystal's structure and ground state.", "The crystal's relaxation began in space group I4/mmm with 7 atoms in the primitive cell, and didn't keep that symmetry.", "The lowest calculated mixture of competing phases rests on the fitted energy of Ti, with which that metal's compounds are usually off by 0.1 eV for each of its atoms, and seldom by over 0.3. Alloys and other metal-rich compounds of Ti are left out in r²SCAN+U, and one of them might lower the mixture.", "Against the structure on which the magnetic orders were first compared, the lowest one's relaxation strains the crystal by up to 3.3% and shifts atoms by up to 0.05 Å.", "The electrons with a U may settle in several states, and this is the lowest that a search found in this cell."]}, "run_times": {"this_property": ["Our DFT code, r²SCAN+U single point with density of states (14 atoms, 180 k-points, 1,210-point k-mesh for the density of states, spin-polarised): 69 s on 16 vCPUs (AMD EPYC)."]}}